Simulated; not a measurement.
{"formula": "Hf4Ni15Al", "space_group": "P4/mmm", "property": "relaxed structure and formation energy", "method": {"name": "r²SCAN", "program": "dft", "known_error": "On magnetic metals in our tests, it missed measured formation enthalpies by 0.08 eV per atom and volumes by 2% on average. Its competing phases and elements may have used any of our builds. Put on one zero, their energies agreed within 0.13 meV per atom in nine of ten, but about one magnetic run in fifty ended in another state."}, "notes": ["A learned potential took the relaxation's first steps, and DFT finished it. No distortion of lower symmetry was looked for, except any that an order of spins or orbitals brings, so the crystal may be unstable against one.", "The values with spin–orbit coupling rest on a further run, with no atom moved and the spins started along c. All the others leave it out.", "The hull is built from a list of measured and predicted phases of these elements, in the same method. Most of those were relaxed by a learned potential and then loosely by DFT, which in a few left the potential's cell as it was.", "In our tests the cohesive energies of 22 transition metals missed by 0.4 eV per atom on average, and a compound carries its elements' errors in proportion.", "The states at the Fermi level are averaged over about 0.1 eV.", "A label such as Hf1 counts that element's sites, in the structure's order.", "The formation energy is relative to hcp Hf, ferromagnetic fcc Ni and fcc Al.", "Our list of phases has no other structure of this formula, so none was compared."], "caution": "Some of these results are doubtful; see the notes after them.", "values": {"formation_energy_eV_per_atom": -0.472, "energy_above_hull_meV_per_atom": 14, "cohesive_energy_eV_per_atom": 5.41, "band_gap_eV": 0.0, "states_at_fermi_level_per_eV_per_atom": 0.23, "unenhanced_sommerfeld_coefficient_mJ_per_K2_per_mol_of_atoms": 0.53, "density_g_per_cm3": 10.99, "volume_Å3_per_atom": 12.25, "magnetic_order": "ferromagnetic", "kind_of_order_is_decided_in_this_method": false, "net_moment_μB_per_formula_unit": 0.25, "formation_energy_with_spin_orbit_eV_per_atom": -0.477, "band_gap_with_spin_orbit_eV": 0.0, "states_at_fermi_level_with_spin_orbit_per_eV_per_atom": 0.23, "dimensions_of_bonding": 3, "is_polar": false, "nearest_neighbours_Å": {"Ni–Al": 2.48, "Ni–Ni": 2.48, "Hf–Ni": 2.59}, "neighbours": {"Hf1 and Hf2": "12 Ni at 2.59 to 2.64 Å [cuboctahedron]", "Ni1": "8 Ni at 2.48 Å and 4 Al at 2.60 Å [cuboctahedron]", "Ni2, Ni3, Ni4 and Ni6": "8 Ni at 2.60 to 2.62 Å and 4 Hf at 2.60 to 2.64 Å [cuboctahedron]", "Ni5": "8 Ni (2 at 2.48, 4 at 2.60 and 2 at 2.62 Å), 2 Al at 2.48 Å and 2 Hf at 2.59 Å [cuboctahedron]", "Al": "12 Ni (8 at 2.48 and 4 at 2.60 Å) [cuboctahedron]"}, "shortest_distances_of_other_pairs_Å": {"Hf–Al": 3.49, "Hf–Hf": 3.67, "Al–Al": 3.67}, "lowest_mixture_of_other_formulas": [{"formula": "HfNi3", "space_group": "P6_3/mmc", "share_of_atoms": 0.8, "formation_energy_eV_per_atom": -0.501}, {"formula": "Ni3Al", "space_group": "Pm-3m", "share_of_atoms": 0.2, "formation_energy_eV_per_atom": -0.424, "structure_is_from": "the Materials Project"}], "energy_above_that_mixture_meV_per_atom": 14}, "structure": {"cell": {"a": 3.674, "c": 18.158}, "sites": [["Hf", "2g", 0, 0, 0.192], ["Hf", "2g", 0, 0, 0.3973], ["Ni", "1c", 0.5, 0.5, 0], ["Ni", "2e", 0, 0.5, 0.5], ["Ni", "2h", 0.5, 0.5, 0.1946], ["Ni", "2h", 0.5, 0.5, 0.3986], ["Ni", "4i", 0, 0.5, 0.0917], ["Ni", "4i", 0, 0.5, 0.2962], ["Al", "1a", 0, 0, 0]], "relaxed_in": "r²SCAN", "before_relaxation": {"source": "a calculated one from the Alexandria database", "space_group": "P4/mmm", "cell": {"a": 3.709, "c": 18.329}, "sites": [["Hf", "2g", 0, 0, 0.1915], ["Hf", "2g", 0, 0, 0.3973], ["Ni", "1c", 0.5, 0.5, 0], ["Ni", "2e", 0, 0.5, 0.5], ["Ni", "2h", 0.5, 0.5, 0.1947], ["Ni", "2h", 0.5, 0.5, 0.3989], ["Ni", "4i", 0, 0.5, 0.0921], ["Ni", "4i", 0, 0.5, 0.2964], ["Al", "1a", 0, 0, 0]]}}, "notes_on_the_results": {"notes": ["The relaxed crystal is itself among the listed phases, one from Alexandria.", "The magnetic order is undecided, since the lowest states are too close to rank with confidence. DFT often gives a metal weak moments that the real one lacks, so this one's may not be real."]}, "run_times": {"relaxation_and_ground_state": ["The learned potential PET-OMat, first guess at the structure, which DFT may not use (20 atoms): 8 s on 4 vCPUs (AMD EPYC).", "r²SCAN single point, 10 runs (20 atoms): from 24 s (144 k-points, light settings) to 55 s (128 k-points, spin-polarised, light settings) on 4 vCPUs (Intel Xeon), summing to 5.9 min.", "r²SCAN single point, 10 runs: from 34 s (40 atoms, 64 k-points, spin-polarised, light settings) to 8.1 min (80 atoms, 50 k-points, spin-polarised, light settings) on 16 vCPUs, summing to 26 min.", "r²SCAN relaxation, 4 runs: from 16 s (20 atoms, 144 k-points, 5 steps) to 4.8 min (40 atoms, 450 k-points, spin-polarised, 4 steps) on 16 vCPUs (Intel Xeon), summing to 11 min.", "r²SCAN single point with band energies (20 atoms, 900 k-points, bands at 124 k-points, spin-polarised): 3.9 min on 16 vCPUs (Intel Xeon).", "r²SCAN single point with density of states (20 atoms, 98 k-points, 784-point k-mesh for the density of states, spin-polarised): 81 s on 16 vCPUs (Intel Xeon).", "r²SCAN+SOC single point with density of states (20 atoms, 98 k-points, 784-point k-mesh for the density of states): 3.3 min on 16 vCPUs (Intel Xeon).", "Together these used 12 vCPU-hours."]}}